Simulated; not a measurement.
{"formula": "Li2Mg3TiO6", "space_group": "C2/m", "property": "effective masses", "method": {"name": "r²SCAN without spin–orbit coupling or phonons, as the bare bands' conductivity masses, averaged over each edge's carriers at 300 K", "program": "The DFT code and BoltzTraP2 26.3.1", "known_error": "In our tests against HSE06 with spin–orbit coupling, r²SCAN's mean masses were 8% off for the electrons of 12 semiconductors and 13% off for the holes of nine, which were mostly too light."}, "notes": ["A carrier's mass is the harmonic mean over directions.", "The distance to the next band is the least at one k-point, among the states within 0.1 eV of the edge.", "Coordinates of k are in the reciprocal axes of the conventional cell.", "The remaining notes are on the crystal's structure and ground state.", "In a wide-gap oxide of Ti, V, Nb, Ta, Mo or W, the gap in r²SCAN is typically 0 to 15% below the measured edge of absorption, by our tests."], "values": {"electron_mass_mₑ": 2.3, "electron_masses_by_direction_mₑ": {"along [101]": 1.3, "along b": 2.3, "along [10−1]": 7.8}, "electron_density_of_states_mass_mₑ": 2.5, "effective_density_of_conduction_states_at_300_K_per_cm3": 1e+20, "conduction_bottom_at": "zone-boundary point k = (0, 1, 0)", "distance_to_the_next_conduction_band_eV": 0.24, "hole_mass_mₑ": 1.7, "hole_masses_by_direction_mₑ": {"at 6° from the normal to the ab plane": 0.94, "at 6° from a": 2.2, "along b": 4.4}, "hole_density_of_states_mass_mₑ": 2.3, "effective_density_of_valence_states_at_300_K_per_cm3": 8.7e+19, "valence_top_at": "Γ", "distance_to_the_next_valence_band_eV": 0.0}, "structure": {"cell": {"a": 5.117, "b": 8.833, "c": 5.055, "beta": 109.91}, "sites": [["Li", "4g", 0, 0.1644, 0], ["Mg", "2c", 0, 0, 0.5], ["Mg", "4h", 0, 0.328, 0.5], ["Ti", "2b", 0, 0.5, 0], ["O", "4i", 0.2694, 0, 0.2416], ["O", "8j", 0.2407, 0.3427, 0.2519]], "relaxed_in": "r²SCAN", "starting_structure": "a calculated one from the Alexandria database"}, "ground_state": {"method": "r²SCAN", "program": "dft", "energy_above_hull_meV_per_atom": 21, "magnetic_order": "none"}, "run_times": {"this_property": ["r²SCAN single point with band energies (12 atoms, 100 k-points, bands at 150 k-points): 15 s on 4 vCPUs (Intel Xeon).", "r²SCAN single point with band energies, 4 runs (12 atoms, 100 k-points): from 7 s (bands at 257 k-points) to 14 s (bands at 306 k-points) on 16 vCPUs (Intel Xeon), summing to 38 s.", "BoltzTraP2, band interpolation and Boltzmann transport (12 atoms, 7 bands, 673 irreducible k-points): 13 s on 4 vCPUs (AMD EPYC).", "Together these used 12 vCPU-minutes."]}}